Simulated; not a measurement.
{"formula": "Mg4IrPt3", "space_group": "P4/mmm", "property": "optical response and colour of a metal", "method": {"name": "r²SCAN", "program": "dft", "known_error": "In our tests on 21 metals, its reflectance near 633 nm missed the measured one by 4 percentage points in the median, but by 19 to 28 in copper, TiN and AuAl₂, and in an earlier test by 38 in VN."}, "notes": ["The spectrum is that of independent particles, without local fields or spin–orbit coupling. The free electrons' damping isn't calculated, but taken as 0.1 eV. The transitions between bands are smeared by 0.1 eV, and their lifetimes, which would smooth peaks and dips, are left out.", "A reflectance is a flat surface's at normal incidence, and the colour is that of its mirror reflection in daylight. They and ε are means over polarisations. The film is free-standing and has that mean ε, and the sunlight is AM1.5G. The sphere is far smaller than the wavelength, and a value for a range is a mean over photon energy.", "The lowest plasmon is taken as the first energy at which ε₁ rises through zero with an ε₂ under 2, or under 5 if that zero is sharp. The strongest peak of energy loss can lie far higher. Over 8 eV ε₁ often grazes zero, so the plasmon can be many eV wide, and another zero could have counted. Its energy hasn't been tested against measurement."], "values": {"unscreened_plasma_energy_of_free_electrons_eV": 5.72, "least_unscreened_plasma_energy_over_polarisations_eV": 5.38, "polarisation_of_plasmon_and_onset": "none, as they are those of the mean ε", "lowest_plasmon_eV": 16.1, "interband_onset_eV": null, "reflectance_percent": {"450 nm": 61, "550 nm": 68, "633 nm": 70, "650 nm": 70}, "permittivity_at_633_nm": {"ε1": -14, "ε2": 20}, "interband_ε2": {"0.5 eV": 56, "0.75 eV": 50, "1 eV": 44, "1.25 eV": 36, "1.5 eV": 29, "2 eV": 18, "3 eV": 8.8, "5 eV": 5.3}, "plasmonic_quality_−ε1/ε2_at_633_nm": 0.72, "colour_CIELAB": {"L*": 86, "a*": -1, "b*": 6, "C*": 6}, "sunlight_absorbed_by_an_opaque_piece_percent": 30, "daylight_through_a_10_nm_film_percent": 25, "width_of_hyperbolic_range_eV": 0.0, "absorption_of_a_small_sphere_in_water_um2_per_um3": {"400 to 700 nm": 19, "700 to 1350 nm": 3.7}, "mean_interband_ε2_from_800_to_2500_nm": 43}, "structure": {"cell": {"a": 4.401, "c": 6.256}, "sites": [["Mg", "4i", 0, 0.5, 0.2462], ["Ir", "1a", 0, 0, 0], ["Pt", "1b", 0, 0, 0.5], ["Pt", "1c", 0.5, 0.5, 0], ["Pt", "1d", 0.5, 0.5, 0.5]], "relaxed_in": "r²SCAN", "starting_structure": "a guess, made by putting other elements into another crystal's structure, and relaxing or resizing it with learned potentials"}, "ground_state": {"method": "r²SCAN", "program": "dft", "energy_above_hull_meV_per_atom": 14, "magnetic_order": "none"}, "notes_on_the_results": {"notes": ["The free electrons' plasma energy is 5.72 eV (5.9 across c and 5.4 along c). The mean ε₁ first rises through zero at 6.98 eV, but with an ε₂ of 2.8 that is too damped to count as a plasmon. With such a loss a zero counts only if its width is under a fifth of its energy, and this one's width is 5.33 eV. The lowest zero that is sharp, or has little loss, is the plasmon at 16.10 eV.", "The mean ε₂ of the transitions between bands is already over 1 at 0.3 eV, the lowest energy that is looked at, so no onset is given. A clear window, in which it stays under 1 just above the plasmon, is looked for only where the plasmon lies under 5 eV.", "The absorption of a small sphere of it in water has no strong, clear peak between 0.5 and 5 eV, but rises to 87 μm² per μm³ by 5 eV. The sphere's plasmon needs ε₁ near −3.5 and a small ε₂.", "From 6.96 eV to 7.02 eV, ε₁ is negative for one polarisation and positive for another. But to count as hyperbolic it has to be larger in size than ε₂ in both, and no such range is 0.05 eV wide. Within that stretch it comes nearest at 6.99 eV, where ε is 0.04 + 2.8i across c and −0.03 + 2.7i along c."]}, "run_times": {"this_property": ["r²SCAN single point with independent-particle optics (8 atoms, 490 k-points, 245-point k-mesh for the optics, 116 bands, k·p interpolation between the k-points): 71 s on 4 vCPUs (AMD EPYC)."]}}